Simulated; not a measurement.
{"formula": "RbBrF2", "space_group": "P6_3/mmc", "property": "Bader charges", "method": {"name": "r²SCAN, with Bader's analysis of the density", "program": "our DFT code", "known_error": "In our tests on over 100 crystals, our DFT code's and VASP's mean charges of an element differed by 0.01 e in the median, and by about 0.3 e at most, in perchlorates, where our DFT code's match a calculation with all the electrons."}, "notes": ["A Bader charge is not an oxidation state: in a salt it's usually smaller, and in an alloy it also counts how the atoms share the space.", "Our own script averages the atoms' charges, and gives any maximum of the density on a bond between two like atoms of a non-metal or metalloid to those atoms.", "The remaining notes are on the crystal's structure and ground state.", "The gap of a halide in r²SCAN is typically 25 to 35% too narrow, by our tests."], "values": {"mean_charges_e": {"Rb": 0.93, "Br": 0.4, "F": -0.66}, "mean_basin_volumes_Å3": {"Rb": 27.6, "Br": 38.6, "F": 16.4}}, "structure": {"cell": {"a": 4.61, "c": 11.743}, "sites": [["Rb", "2a", 0, 0, 0], ["Br", "2c", "1/3", "2/3", 0.25], ["F", "4f", "1/3", "2/3", 0.0817]], "relaxed_in": "r²SCAN", "starting_structure": "a calculated one from the Alexandria database"}, "ground_state": {"method": "r²SCAN", "program": "our DFT code", "energy_above_hull_meV_per_atom": 0, "magnetic_order": "none"}, "notes_on_the_results": {"notes": ["The basins leave out 8% of the cell, where the density is under 0.001 electrons per bohr³."]}, "run_times": {"this_property": ["Our DFT code, r²SCAN single point with Bader charges (8 atoms, 256 k-points): 13 s on 4 vCPUs (Intel Xeon)."]}}